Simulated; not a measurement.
{"fragment": "CCCC", "formula": "C4", "face": "IrAl(110)", "about": "Part of a survey of atoms and small clusters of C, B, Si and P, some with N or O, which a precursor or co-reactant might leave in the thermal atomic layer deposition of IrAl on itself. The slab was cut from the crystal at rev-vdW-DF2's lattice (a = 3.006 Å), and is 6.5 Å thick, with its lowest 50% of atoms held and Al and Ir outermost. In rev-vdW-DF2 it had the lowest surface energy, by only 1 to 3%, of 8 endings of 5 low-index faces that aren't polar, each in its smallest cell, at chemical potentials midway between those of the film's equilibria with its two neighbouring solids. In rev-vdW-DF2's tests of this slab with Cl, CO and an adatom, a finer k-mesh than the energies' moved an energy of adsorption by up to 0.04 eV (2.2%), a wider cell (where the site was the same) by 0.02 eV (1.0%), and more held layers by 0.08 eV (4.1%), where the percentages are of those energies' mean size.", "method": "Plane-wave PAW DFT. rev-vdW-DF2 made the structures and vibrations, from starts that learned potentials proposed, and r²SCAN+rVV10, optB88-vdW and RPBE are single points on those structures. optB88-vdW is close kin to rev-vdW-DF2, so their agreement shows little, and RPBE has no dispersion, so it binds large fragments too weakly. A star marks what is adsorbed. Each fragment is alone in its cell on a clean face, where a film that grows is crowded and rough. Energies are electronic, with no zero-point energy unless they say so. The slab is Al32Ir32, with its lowest 32 atoms held, in a cell of 1.02 nm² by 22.5 Å, with a dipole correction. Its k-mesh is 2×2 shifted for structures and 3×3 for energies, which are extrapolated from a Gaussian smearing of 0.2 eV. Each energy had a search for lower electronic states. rev-vdW-DF2's also tested for a magnet, and the other methods have spin only where it found one. Free molecules and solids were relaxed in rev-vdW-DF2 too, in cells and meshes of their own, and each method has one cutoff for them and the slab. Atoms count as bonded within 1.22 times the sum of their covalent radii plus 0.1 Å, and hollows of different stacking aren't told apart. Wavenumbers are with the slab held still, so by the reduced mass the stretch of a bond to one of its atoms is too low, by up to about half where that atom is much the lighter.", "search": "The learned potential PET-MAD relaxed 112 starts, which were made by docking it at random sites. It then tried 64 changes to the lowest. Another learned potential relaxed 144 more starts. DFT relaxed 5 of the proposed structures.", "known_errors": ["Against 9 binding energies of H, O and small molecules on Ru, Rh and Ir, derived from measurements, the mean absolute error was 0.33 eV (29% of the mean size) in rev-vdW-DF2, 0.49 (43%) in r²SCAN+rVV10, 0.33 (29%) in optB88-vdW and 0.29 (25%) in RPBE. In rev-vdW-DF2, all of them were too strong. RPBE's error is mostly that of NH₃ and two alkanes, which it binds too weakly or not at all. In rev-vdW-DF2, 7 differences between them of over 0.2 eV (0.61 on average) were 25% off, and 100% had the right sign. So rev-vdW-DF2 missed our pass mark (0.2 eV and 25%, with differences under 50% off and 85% right in sign). Trends between faces are barely tested. No measured case had a halogen, a precursor or a large ligand, or was on Mo or a compound.", "No measured case had B, Si, P, a bare cluster or a C–C scission, and the error in an energy of formation grows with each atom.", "A random 75 early fragments were searched again, about three times as hard and from another seed. In rev-vdW-DF2 that found a state over 0.1 eV lower (3% of a mean formation energy) in 6 of them, by at most 0.8 eV. The larger ones among them had had about 50 to 65 starts on PET-MAD, where later ones have 112."], "first_starts_that_became_something_else_on_PET-MAD": {"[C]1[C]2[C][C]12*": 1}, "formation_energy_eV": {"reaction": "4 CH4(g) → CCCC* + 8 H2(g)", "rev-vdW-DF2": 7.68, "r²SCAN+rVV10": 8.22, "optB88-vdW": 7.8, "RPBE": 8.88, "range": "1.20 eV, 15% of their mean size (0.54 eV without RPBE)", "signs": "agree"}, "formation_energy_per_atom_eV": {"rev-vdW-DF2": 1.92, "r²SCAN+rVV10": 2.05, "optB88-vdW": 1.95, "RPBE": 2.22}, "in_rev-vdW-DF2": {"bonded": "C to 1 Al and 2 Ir (×2); C to 1 Al and 1 Ir (×2)", "bonds_to_the_slab_Å": {"C1–Ir(s)": [2.03, 2.24], "C1–Al(s)": [2.12], "C2–Al(s)": [2.24], "C2–Ir(s)": [2.38], "C3–Al(s)": [2.24], "C3–Ir(s)": [2.38], "C4–Ir(s)": [2.03, 2.23], "C4–Al(s)": [2.12]}, "own_bonds_Å": {"C1–C2": 1.32, "C2–C3": 1.4, "C3–C4": 1.32}, "bader_charge_e": -1.68, "bader_charges_e": {"C1": -0.46, "C2": -0.38, "C3": -0.38, "C4": -0.46}, "work_function_eV": {"clean": 5.22, "with_it": 5.12}, "d_band_centre_of_the_bonded_atoms_when_clean_eV": -1.69, "largest_move_of_a_slab_atom_Å": 0.36, "wavenumbers_cm-1": "207 253 267 347 371 431 460 468 473 873 1526 1698", "poses_and_their_eV_above_it_on_the_structures_mesh": [["C to 1 Al and 2 Ir (×2); C to 1 Al and 1 Ir (×2)", 0.0], ["C to 1 Al and 2 Ir; C to 1 Al and 1 Ir (×2); C to 1 Al", 0.11], ["C to 1 Al and 2 Ir; C to 1 Al and 1 Ir (×2); C to 1 Al", 0.24], ["C to 1 Al and 1 Ir (×4)", 0.45]], "structure_Å": "C1 0.00 0.00 1.19; C2 0.02 1.30 1.44; C3 -0.48 2.60 1.45; C4 -0.46 3.90 1.19; Al(s) -1.36 0.78 -0.25; Ir(s) 1.64 0.66 -0.18; Ir(s) -0.10 -1.58 -0.09; Al(s) 0.90 3.12 -0.25; Ir(s) -2.10 3.24 -0.18; Ir(s) -0.36 5.48 -0.09"}, "run_times": ["a search for a fragment's poses with the learned potential PET-MAD (68 atoms): 250 s on 16 vCPUs (AMD EPYC).", "relaxations with a learned potential, and not DFT (68 atoms): 11 s on one shared H100.", "rev-vdW-DF2 relaxation of a slab, 6 runs (64 to 68 atoms): 18 to 134 s each on 16 vCPUs (AMD EPYC, Intel Xeon).", "rev-vdW-DF2 single point on a slab, with a search for lower electronic states, 3 runs (64 to 68 atoms): 18 to 173 s each on 16 vCPUs (AMD EPYC).", "r²SCAN+rVV10 single point on a slab, with a search for lower electronic states, 2 runs (64 to 68 atoms): 67 to 73 s each on 16 vCPUs (AMD EPYC).", "optB88-vdW single point on a slab, with a search for lower electronic states, 2 runs (64 to 68 atoms): 24 to 31 s each on 16 vCPUs (AMD EPYC).", "RPBE single point on a slab, with a search for lower electronic states, 2 runs (64 to 68 atoms): 18 to 64 s each on 16 vCPUs (AMD EPYC, Intel Xeon).", "rev-vdW-DF2 force constants of an adsorbate by finite differences in the DFT code (68 atoms): 202 s on 16 vCPUs (AMD EPYC)."]}